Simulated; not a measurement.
{"formula": "NiPtZn", "space_group": "Cm", "property": "magnetic ground state among collinear orders", "method": {"name": "r²SCAN", "program": "dft", "known_error": "On metals of V to Ni other than oxides and halides in our tests, it told rightly whether a magnet has a net moment or is an antiferromagnet in 82 of 96, made strong magnets' net moments 14% too large on average, and gave moments to 13 of 22 that have no magnetic order. Its competing phases and elements may have used any of our builds. Put on one zero, their energies agreed within 0.13 meV per atom in nine of ten, but about one magnetic run in fifty ended in another state."}, "notes": ["The moments are spins alone, and a site's is that within a sphere whose radius is about 0.4 of its atom's shortest bond.", "A label such as Ni1 counts that element's sites, in the structure's order.", "The values with spin–orbit coupling rest on a further run, with no atom moved and the spins started along c. All the others leave it out.", "Moments that are too large can reverse the polarisation's sign, as they do in iron.", "In our tests r²SCAN made most magnetic metals' net moments too large, a few by over half. A weak moment can be several times too large, and even a large one may not be real."], "caution": "Some of these results are doubtful; see the notes after them.", "structure": {"cell": {"a": 7.996, "b": 3.829, "c": 5.265, "beta": 103.89}, "sites": [["Ni", "2a", 0, 0, 0], ["Ni", "2a", 0.3286, 0, 0.1551], ["Pt", "2a", 0.3407, 0, 0.6713], ["Pt", "2a", 0.657, 0, 0.3132], ["Zn", "2a", 0.6738, 0, 0.8373], ["Zn", "2a", 0.9938, 0, 0.4827]], "relaxed_in": "r²SCAN", "starting_structure": "a calculated one from the Alexandria database"}, "values": {"magnetic_order": "ferromagnetic", "kind_of_order_is_decided_in_this_method": true, "net_moment_μB_per_formula_unit": 0.64, "magnetisation_T": 0.19, "site_moments_μB": {"Ni1": 0.49, "Ni2": 0.78, "Pt1": 0.07, "Pt2": 0.12}, "spin_polarisation_at_fermi_level_percent": -42, "with_spin_orbit": {"sizes_of_spin_moments_μB": {"Ni": {"from": 0.47, "to": 0.77}}, "net_spin_moment_μB_per_formula_unit": 0.62}, "without_it_on_the_same_k_points": {"sizes_of_spin_moments_μB": {"Ni": {"from": 0.49, "to": 0.78}}, "net_spin_moment_μB_per_formula_unit": 0.64}, "list_of_orders": [{"order": "parallel spins", "energy_meV_per_magnetic_atom": 0}, {"order": "spins opposed in none of the Ni1–Ni2 pairs at 2.56 Å, none at 2.60 Å, none of the Ni2–Ni2 pairs at 4.43 Å, all of the Ni1–Ni2 pairs at 4.73 Å and all of the Ni1–Ni1 pairs at 5.27 Å", "energy_meV_per_magnetic_atom": 8.1}, {"order": "spins opposed in none of the Ni1–Ni2 pairs at 2.56 Å, half at 2.60 Å, half of the Ni2–Ni2 pairs at 4.43 Å, half of the Ni1–Ni2 pairs at 4.73 Å and half of the Ni1–Ni1 pairs at 5.27 Å (0.2 to 0.7 μB on Ni)", "energy_meV_per_magnetic_atom": 23}, {"order": "spins opposed in all of the Ni1–Ni2 pairs at 2.56 Å, none at 2.60 Å, all of the Ni2–Ni2 pairs at 4.43 Å, none of the Ni1–Ni2 pairs at 4.73 Å and none of the Ni1–Ni1 pairs at 5.27 Å (0.4 μB on Ni)", "energy_meV_per_magnetic_atom": 40}]}, "ground_state": {"method": "r²SCAN", "program": "dft", "energy_above_hull_meV_per_atom": 60}, "notes_on_the_results": {"notes": ["By their coarse meshes of k-points, the list's energies can be several meV off.", "The polarisation is averaged over about 0.1 eV, and is negative since it favours the minority spin.", "This is the lowest state found from 14 collinear starts. The list's distances and energies, per Ni, are from rougher runs with fewer k-points, on the structure relaxed from parallel spins. With the two compared states relaxed and with the full k-points, the best other state lies 7.2 meV per Ni higher. The list leaves out further states, from +25 up."]}}